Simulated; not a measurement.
{"formula": "Pt2InBi2", "space_group": "P2_1/m", "property": "Bader charges", "method": {"name": "r²SCAN, with Bader's analysis of the density", "program": "our DFT code", "known_error": "In our tests on over 100 crystals, our DFT code's and VASP's mean charges of an element differed by 0.01 e in the median, and by about 0.3 e at most, in perchlorates, where our DFT code's match a calculation with all the electrons."}, "notes": ["A Bader charge is not an oxidation state: in a salt it's usually smaller, and in an alloy it also counts how the atoms share the space.", "Our own script averages the atoms' charges, and gives any maximum of the density on a bond between two like atoms of a non-metal or metalloid to those atoms.", "Electrons between the atoms, as in an electride, count as an atom's unless the density has a maximum there.", "The values leave out spin–orbit coupling."], "caution": "The crystal's structure or ground state is in some doubt; see the notes after the results.", "values": {"mean_charges_e": {"Pt": -0.91, "In": 0.82, "Bi": 0.5}, "mean_basin_volumes_Å3": {"Pt": 24.0, "In": 19.1, "Bi": 29.2}}, "structure": {"cell": {"a": 6.931, "b": 4.049, "c": 9.048, "beta": 99}, "sites": [["Pt", "2e", 0.2777, 0.25, 0.506], ["Pt", "2e", 0.1587, 0.25, 0.1875], ["In", "2e", 0.9536, 0.25, 0.6393], ["Bi", "2e", 0.5582, 0.25, 0.3082], ["Bi", "2e", 0.7959, 0.25, 0.0151]], "relaxed_in": "r²SCAN", "starting_structure": "a calculated one from the Alexandria database"}, "ground_state": {"method": "r²SCAN", "program": "our DFT code", "energy_above_hull_meV_per_atom": 69, "magnetic_order": "none"}, "notes_on_the_results": {"notes": ["The remaining notes are on the crystal's structure and ground state.", "The crystal's relaxation moved far from the starting structure."]}, "run_times": {"this_property": ["Our DFT code, r²SCAN single point with Bader charges (10 atoms, 336 k-points): 17 s on 16 vCPUs (Intel Xeon)."]}}